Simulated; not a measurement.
{"formula": "CaPt2Si2", "space_group": "I4/mmm", "property": "optical response and colour of a metal", "method": {"name": "r²SCAN", "program": "dft", "known_error": "In our tests on 21 metals, its reflectance near 633 nm missed the measured one by 4 percentage points in the median, but by 19 to 28 in copper, TiN and AuAl₂, and in an earlier test by 38 in VN."}, "notes": ["The spectrum is that of independent particles, without local fields or spin–orbit coupling. The free electrons' damping isn't calculated, but taken as 0.1 eV. The transitions between bands are smeared by 0.1 eV, and their lifetimes, which would smooth peaks and dips, are left out.", "A reflectance is a flat surface's at normal incidence, and the colour is that of its mirror reflection in daylight. They and ε are means over polarisations. The film is free-standing and has that mean ε, and the sunlight is AM1.5G. The sphere is far smaller than the wavelength, and a value for a range is a mean over photon energy.", "The lowest plasmon is taken as the first energy at which ε₁ rises through zero with an ε₂ under 2, or under 5 if that zero is sharp. The strongest peak of energy loss can lie far higher. Over 8 eV ε₁ often grazes zero, so the plasmon can be many eV wide, and another zero could have counted. Its energy hasn't been tested against measurement."], "caution": "The crystal's structure or ground state is in some doubt; see the notes after the results.", "values": {"unscreened_plasma_energy_of_free_electrons_eV": 5.39, "least_unscreened_plasma_energy_over_polarisations_eV": 4.89, "polarisation_of_plasmon_and_onset": "across c", "lowest_plasmon_eV": 18.1, "interband_onset_eV": null, "reflectance_percent": {"450 nm": 38, "550 nm": 58, "633 nm": 60, "650 nm": 61}, "permittivity_at_633_nm": {"ε1": -6.7, "ε2": 11}, "interband_ε2": {"0.5 eV": 39, "0.75 eV": 46, "1 eV": 40, "1.25 eV": 23, "1.5 eV": 16, "2 eV": 11, "3 eV": 6.2, "5 eV": 6.8}, "plasmonic_quality_−ε1/ε2_at_633_nm": 0.61, "colour_CIELAB": {"L*": 80, "a*": -1, "b*": 20, "C*": 20}, "sunlight_absorbed_by_an_opaque_piece_percent": 36, "daylight_through_a_10_nm_film_percent": 44, "width_of_hyperbolic_range_eV": 0.0, "absorption_of_a_small_sphere_in_water_um2_per_um3": {"400 to 700 nm": 31, "700 to 1350 nm": 5.0}, "mean_interband_ε2_from_800_to_2500_nm": 34}, "structure": {"cell": {"a": 4.203, "c": 9.853}, "sites": [["Ca", "2a", 0, 0, 0], ["Pt", "4d", 0, 0.5, 0.25], ["Si", "4e", 0, 0, 0.3774]], "relaxed_in": "r²SCAN", "starting_structure": "a calculated one from the Alexandria database"}, "ground_state": {"method": "r²SCAN", "program": "dft", "energy_above_hull_meV_per_atom": 52, "magnetic_order": "none"}, "notes_on_the_results": {"notes": ["The free electrons' plasma energy is 5.39 eV (5.6 across c and 4.9 along c). The plasmon is given for light polarised across c, where the crystal conducts best. That polarisation's ε₁ first rises through zero at 2.66 eV, but with an ε₂ of 7.6 that is too damped to count as a plasmon. The lowest zero that is sharp, or has little loss, is the plasmon at 18.10 eV.", "Up to 8 eV, the mean ε₂ of the transitions between bands has local peaks of 46 at 0.8 eV and 8.3 at 3.8 eV. For light polarised across c, the ε₂ of the transitions between bands is already over 1 at 0.3 eV, the lowest energy that is looked at, so no onset is given. A clear window, in which it stays under 1 just above the plasmon, is looked for only where the plasmon lies under 5 eV.", "At 633 nm, by axis, ε is −5.3 + 11i across c and −9.4 + 10i along c. Depending on the polarisation, it reflects 56% across c and 66% along c, a contrast of 10 points.", "Between 0.5 and 5 eV, a small sphere of it in water absorbs with its most prominent peak at 2.70 eV, where its cross-section for each volume is 44 μm² per μm³ and ε is −2.4 + 3.7i for the polarisation that absorbs most. By 5 eV that cross-section has risen further, to 58. The sphere's plasmon needs ε₁ near −3.5 and a small ε₂.", "From 4.42 eV to 4.81 eV, ε₁ is negative for one polarisation and positive for another, and that is the widest of several such stretches. But to count as hyperbolic it has to be larger in size than ε₂ in both, and no such range is 0.05 eV wide. Within that stretch it comes nearest at 4.60 eV, where ε is −0.29 + 7.4i across c and 3.0 + 8.5i along c.", "The remaining notes are on the crystal's structure and ground state.", "The crystal lies 52 meV per atom above another structure of this formula, one built by analogy with a form of CaPt₂Ge₂, in space group P4/nmm."]}, "run_times": {"this_property": ["r²SCAN single point with independent-particle optics (5 atoms, 800 k-points, 400-point k-mesh for the optics, 71 bands, k·p interpolation between the k-points): 62 s on 4 vCPUs (Intel Xeon)."]}}